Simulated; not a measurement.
{"formula": "Ac2MgMnS5", "space_group": "Cmc2_1", "property": "band gap", "method": {"name": "HSE06, without phonons or spin–orbit coupling, but for the values that name the coupling", "program": "dft", "known_error": "In our tests on eight chalcogenides of divalent manganese, HSE06 missed the measured gap by 0.3 eV on average, and was about 1 eV too narrow in the one oxide."}, "notes": ["Whether the gap is direct is judged in the zone of the magnetic cell, which is twice as large as the crystal's primitive cell and folds its bands.", "That is with the moments along c, and is only an estimate, since a magnet's band edges may be other states in the two methods.", "The remaining notes are on the crystal's structure and ground state.", "r²SCAN can choose the wrong magnetic order, or give one to a crystal that really has none."], "values": {"band_gap_eV": 2.19, "gap_type": "indirect", "least_direct_gap_eV": 2.39, "band_gap_with_spin_orbit_eV": 2.19}, "structure": {"cell": {"a": 4.116, "b": 17.062, "c": 11.919}, "sites": [["Mg", "4a", 0, 0.2056, 0], ["Mn", "4a", 0, 0.4416, 0.4439], ["Ac", "4a", 0, 0.1154, 0.6753], ["Ac", "4a", 0, 0.1321, 0.291], ["S", "4a", 0, 0.0513, 0.0394], ["S", "4a", 0, 0.29, 0.6446], ["S", "4a", 0, 0.3113, 0.3501], ["S", "4a", 0, 0.3537, 0.9881], ["S", "4a", 0, 0.4976, 0.7638]], "relaxed_in": "r²SCAN", "starting_structure": "a calculated one from the Alexandria database"}, "ground_state": {"method": "r²SCAN", "program": "dft", "energy_above_hull_meV_per_atom": 2, "band_gap_eV": 1.59, "band_gap_with_spin_orbit_eV": 1.59, "magnetic_order": "antiferromagnetic"}, "notes_on_the_results": {"notes": ["Spin–orbit coupling doesn't change the gap in r²SCAN on this structure, and so is taken not to change HSE06's."]}, "run_times": {"this_property": ["HSE06 single point with band energies (36 atoms, 6 k-points, bands at 3 k-points, spin-polarised): 2.4 min on 32 vCPUs (Intel Xeon)."]}}